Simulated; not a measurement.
{"formula": "Cs2PaUS6", "space_group": "Fm-3m", "property": "Bader charges", "method": {"name": "r²SCAN+rVV10, with Bader's analysis of the density", "program": "our DFT code", "known_error": "In our tests on over 100 crystals, our DFT code's and VASP's mean charges of an element differed by 0.01 e in the median, and by about 0.3 e at most, in perchlorates, where our DFT code's match a calculation with all the electrons."}, "notes": ["A Bader charge is not an oxidation state: in a salt it's usually smaller, and in an alloy it also counts how the atoms share the space.", "Our own script averages the atoms' charges, and gives any maximum of the density on a bond between two like atoms of a non-metal or metalloid to those atoms.", "The values leave out spin–orbit coupling.", "The remaining notes are on the crystal's structure and ground state.", "Few compounds of Pa have been made, so a missing competing phase is likelier than usual.", "A partly filled 5f shell has several states in r²SCAN, and a calculation can end in one that is up to 0.1 eV per atom above the lowest, with another gap and another ranking of the magnetic orders.", "The ground state's moments on uranium are the spins alone, without the orbital moments that spin–orbit coupling brings. The real moments on uranium, and their order, may be quite different, or they may vanish.", "r²SCAN puts the filled 5f levels of uranium too high and the empty ones too low, so the real gap may be much wider than r²SCAN's.", "With spin–orbit coupling a gap in r²SCAN+rVV10 is usually too narrow, so it needn't be nearer the real one than the gap without.", "r²SCAN+rVV10 can choose the wrong magnetic order, or give one to a crystal that really has none."], "structure": {"cell": {"a": 10.488}, "sites": [["Cs", "8c", 0.25, 0.25, 0.25], ["Pa", "4a", 0, 0, 0], ["U", "4b", 0.5, 0.5, 0.5], ["S", "24e", 0.2509, 0, 0]], "relaxed_in": "r²SCAN+rVV10", "starting_structure": "a calculated one from the Alexandria database"}, "values": {"mean_charges_e": {"Cs": 0.82, "Pa": 2.34, "U": 2.19, "S": -1.03}, "mean_basin_volumes_Å3": {"Cs": 34.8, "Pa": 18.7, "U": 18.4, "S": 30.3}}, "ground_state": {"method": "r²SCAN+rVV10", "program": "our DFT code", "energy_above_hull_meV_per_atom": 0, "magnetic_order": "antiferromagnetic"}, "run_times": {"this_property": ["Our DFT code, r²SCAN+rVV10 single point with Bader charges (20 atoms, 64 k-points, spin-polarised): 50 s on 16 vCPUs (Intel Xeon)."]}}